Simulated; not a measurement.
{"subject": "A step of wet etching: the Si–Ge bond of Si(GeH₃)(OH)₂–GeH₃, attacked in water by H₃PO₄, with 3 further water molecules", "context": "The cluster is a free molecule that stands for one site of SiGe, with no lattice to hold it. The etchant is met in hot phosphoric acid. Clusters and etchants are crossed systematically, so this needn't be a workable etch, and one step's rate isn't a film's etch rate.", "cluster_smiles": "O[Si:1](O)([GeH3])[GeH3:2]", "etchant_smiles": "[OH:3]P(O)(O)=O", "numbered_atoms": "1 is the centre, 2 leaves it, and 3 or an atom like it attacks. Protons on N, O, S and halogens are free to move, so the names are of the starting forms.", "total_charge": 0, "method": {"search": "A learned potential (OrbMol-v2), with a correction for the solvent that we fitted to DFT, searched at random for the complexes, intermediates and saddles, with protons passing directly or by way of the other molecules. It kept only paths on which the named etchant breaks the named bond, though a water may bind the centre too, and which leave the cluster's other bonds whole. So an attack by another of the molecules, on another bond or on a capping group may be faster. Most of that search ran on a quicker network that we taught to copy the potential, which then refined the lowest. All structures are closed shells, so no path by way of radicals, or of the solid's own electrons and holes, was searched.", "structures_and_vibrations": "B3LYP-D4 in PySCF, in a C-PCM continuum of water with SMD's radii (but at least 2 Å for metals), then converged the lowest candidates, followed each saddle downhill to both its ends by relaxations in short steps, and gave the vibrations, by differences of its forces. Its basis is def2-SVP on H to F, and def2-TZVP on heavier atoms without the main groups' f functions, with diffuse functions on N, chalcogens and halogens. Every structure, vibration and energy here is from DFT or beyond. ", "energies": "Final energies are single points by PySCF, in the def2-TZVPD basis with density fitting, in SMD's continuum of water at 25 °C, with SMD18's radii for Br and I and at least 2 Å for each metal. Elements past Kr have def2's scalar-relativistic core potentials, and there is no other relativity, no spin–orbit coupling and no counterpoise correction. The second continuum is C-PCM, with 1.2 times the van der Waals radii (1.32 Å for H, and at least 2.4 Å for metals) and no surface tensions. The values in a vacuum are on the same structures. There most ions with two or more negative charges don't bind their last electrons, which only the basis holds in. CCSD(T) is a composite estimate of its basis limit in a vacuum, with ωB97M-V's solvation energy added: Hartree–Fock in quadruple zeta, MP2's correlation extrapolated from triple and quadruple zeta (both by PySCF), and Psi4's DLPNO-CCSD(T) less its local MP2 in triple zeta, with its normal cut-offs, but for a tight one on pairs and looser ones on triples. The bases are jun-cc-pV(n+d)Z for H, B to F and Al to Cl, cc-pwCVnZ for the d block, and aug-cc-pwCVnZ less its highest diffuse shell for the heavier p block, with core potentials from Cu on. The d block's outer cores and the heavier p block's d shells are correlated, and other cores are frozen. On 14 small reactions of ours, the local approximation was 0.014 eV (0.6% of their mean size) from canonical CCSD(T) on average, and at most 0.04 eV (3%), and bound every complex a little too weakly.", "charges_and_bond_orders": "Charges, Wiberg's bond orders (both in intrinsic atomic orbitals) and frontier levels are ωB97M-V's in SMD. Atoms are numbered by their lines in that point's own structure, and angles are in degrees.", "free_energies": "A free energy adds to each method's energy the zero-point and thermal terms of a rigid rotor and harmonic oscillator, with Grimme's free-rotor entropy for soft modes, at 1 mol/L. Each state is the lowest arrangement that was found for it, with no symmetry number or entropy of conformers, so values are for one bond. Changes of conformer and of hydrogen bonds, the moves of protons away from an intermediate's centre or within the reactants' and products' complexes, and a metal's uptake of water are all taken to be fast.", "barriers_and_rates": "The barrier is the largest rise in free energy along the path, from the separate reactants, their complex, or any intermediate that is reached before that rise's top. B3LYP-D4, with estimated thermal terms, judges which minima off the path are so reached. But where such a minimum seemed deep enough to raise the barrier, and its way in lay within about 30 kJ/mol of that top, ωB97M-V at 25 °C settles it for all methods. Every method's barrier is along the path that is lowest by ωB97M-V, which needn't be its own lowest. Rates are Eyring's, with no tunnelling or recrossing. The continuum is that of pure water at 25 °C at every temperature, which is a rough stand-in for a hot or concentrated bath, and its own entropy is counted in the energy. Bringing molecules together costs a gas's entropy here, so a barrier from the separate reactants probably grows too fast with temperature, by roughly 15 kJ/mol in 100 K, and these rates give no reliable activation energy."}, "known_errors": "These calculations missed their check against measurements, in every method. On 31 measured rates of molecules in water, ωB97M-V's barriers are 13 kJ/mol (17%) off on average, which is over a hundredfold in rate. It orders 49 of 53 clearly different pairs of molecules' rates rightly, but its differences are about as far off as the measured ones are large. Against 19 etch rates of Si, Ge and their compounds, each taken as one site's barrier, it's 27 kJ/mol (30%) off, and orders only 16 of 21 clear pairs rightly, so it doesn't predict selectivities. Its 22 activation energies are 30 kJ/mol (51%) too low on average. No molecule tested an oxidation, fluoride's attack on Si, or any bond of Si or Ge but Si–O, and nothing tested HfO₂, ZrO₂, a low-k film or any III–V compound but AlN. For bonds of Ge, ωB97M-V rightly makes SiGe slower than Si in TMAH, but with a barrier 40 kJ/mol (46%) too high. That of Ge in H₂O₂ is 57 (83%) too high, which wrongly makes it slower than Si there, though it really etches far faster. In our own tests, three new searches in place of the one, with an earlier and less thorough way of following them up, moved 102 barriers by 4 kJ/mol (6%) on average, 13 of them by over 10, and by at most 26. Converging and vibrating the structures again in a triple-zeta basis on every atom moved 21 smaller cases' barriers by 1.2 kJ/mol (1.4%) on average, and by at most 4. The forces leave out the grid's response. Adding it, on a finer grid, moved 34 structures' free energies by 0.3 kJ/mol on average (0.4% of a typical barrier), and by at most 3.", "separate_reactants": {"about": "The zero of every level is the cluster alone at 1 mol/L, and the etchant together with its waters at 1 mol/L, each in the continuum.", "cluster": {"centre": "Si2", "centre's_charge": 1.14, "centre's_neighbours": [{"atoms": "Si2–Ge5", "group": "GeH₃, which leaves", "length_ang": 2.399, "bond_order": 0.91, "charge": 0.15}, {"atoms": "Si2–O1", "group": "OH", "length_ang": 1.664, "bond_order": 0.75, "charge": -0.91, "hydrogen_bonds_accepted": 0, "angle_from_the_leaving_atom": 110}, {"atoms": "Si2–O3", "group": "OH", "length_ang": 1.664, "bond_order": 0.75, "charge": -0.91, "hydrogen_bonds_accepted": 0, "angle_from_the_leaving_atom": 110}, {"atoms": "Si2–Ge4", "group": "GeH₃", "length_ang": 2.386, "bond_order": 0.94, "charge": 0.19, "angle_from_the_leaving_atom": 115}], "highest_filled_eV": -9.09, "lowest_empty_eV": 0.843}, "etchant_with_its_waters": {"molecules": "H₃PO₄ + 3 H₂O", "highest_filled_eV": -11.023, "imaginary_modes_counted_as_real_per_cm": ["14i"]}}, "mechanism": "associative: the centre takes a new group, and the bond breaks afterwards", "lowest_path_found": [{"point": "the reactants' complex", "molecules": "Ge₂SiH₈O₂ + H₃PO₄ + 3 H₂O", "free_energy_at_25_C_kJ_per_mol": {"ωB97M-V": 17.3, "PBE0-D3(BJ)": 9.9, "r²SCAN-D4": 9.0, "LC-ωPBE-D3(BJ)": 16.0, "ωB97M-V in C-PCM": 11.9}, "energy_without_thermal_terms_by_ωB97M-V_kJ_per_mol": -49.3, "centre": "Si2", "centre's_charge": 1.09, "centre's_neighbours": [{"atoms": "Si2–Ge5", "group": "GeH₃, which leaves", "length_ang": 2.392, "bond_order": 0.93, "charge": 0.18}, {"atoms": "Si2–O1", "group": "OH", "length_ang": 1.667, "bond_order": 0.75, "charge": -0.89, "hydrogen_bonds_accepted": 1, "angle_from_the_leaving_atom": 111}, {"atoms": "Si2–O3", "group": "OH", "length_ang": 1.672, "bond_order": 0.74, "charge": -0.88, "hydrogen_bonds_accepted": 1, "angle_from_the_leaving_atom": 105}, {"atoms": "Si2–Ge4", "group": "GeH₃", "length_ang": 2.392, "bond_order": 0.94, "charge": 0.19, "angle_from_the_leaving_atom": 116}], "imaginary_modes_counted_as_real_per_cm": ["85i"]}, {"point": "saddle 1", "what": "Between the two ends of its descents, Si2–O10 forms.", "unstable_mode_per_cm": "95i", "that_mode_mostly_changes": ["Si2–O10"], "free_energy_at_25_C_kJ_per_mol": {"ωB97M-V": 70.5, "PBE0-D3(BJ)": 65.8, "r²SCAN-D4": 61.0, "LC-ωPBE-D3(BJ)": 71.8, "ωB97M-V in C-PCM": 73.6}, "energy_without_thermal_terms_by_ωB97M-V_kJ_per_mol": -7.0, "centre": "Si2", "centre's_charge": 1.17, "centre's_neighbours": [{"atoms": "Si2–Ge5", "group": "GeH₃, which leaves", "length_ang": 2.391, "bond_order": 0.91, "charge": 0.19}, {"atoms": "Si2–O1", "group": "OH", "length_ang": 1.679, "bond_order": 0.72, "charge": -0.85, "hydrogen_bonds_accepted": 1, "angle_from_the_leaving_atom": 118}, {"atoms": "Si2–O3", "group": "OH", "length_ang": 1.701, "bond_order": 0.67, "charge": -0.83, "hydrogen_bonds_accepted": 2, "angle_from_the_leaving_atom": 118}, {"atoms": "Si2–Ge4", "group": "GeH₃", "length_ang": 2.449, "bond_order": 0.84, "charge": 0.07, "angle_from_the_leaving_atom": 101}, {"atoms": "Si2–O10", "group": "O(P)", "length_ang": 2.219, "bond_order": 0.22, "charge": -1.02, "hydrogen_bonds_accepted": 0, "angle_from_the_leaving_atom": 79}]}, {"point": "intermediate 1", "what": "an adduct", "molecules": "Ge₂SiH₁₁PO₆ + 3 H₂O", "free_energy_at_25_C_kJ_per_mol": {"ωB97M-V": 56.5, "PBE0-D3(BJ)": 50.8, "r²SCAN-D4": 46.2, "LC-ωPBE-D3(BJ)": 60.2, "ωB97M-V in C-PCM": 49.1}, "energy_without_thermal_terms_by_ωB97M-V_kJ_per_mol": -13.0, "centre": "Si2", "centre's_charge": 1.25, "centre's_neighbours": [{"atoms": "Si2–Ge5", "group": "GeH₃, which leaves", "length_ang": 2.511, "bond_order": 0.76, "charge": -0.01}, {"atoms": "Si2–O1", "group": "OH", "length_ang": 1.694, "bond_order": 0.68, "charge": -0.86, "hydrogen_bonds_accepted": 1, "angle_from_the_leaving_atom": 95}, {"atoms": "Si2–O3", "group": "OH", "length_ang": 1.695, "bond_order": 0.68, "charge": -0.85, "hydrogen_bonds_accepted": 1, "angle_from_the_leaving_atom": 95}, {"atoms": "Si2–Ge4", "group": "GeH₃", "length_ang": 2.407, "bond_order": 0.88, "charge": 0.15, "angle_from_the_leaving_atom": 95}, {"atoms": "Si2–O10", "group": "O(P)", "length_ang": 1.913, "bond_order": 0.36, "charge": -0.97, "hydrogen_bonds_accepted": 0, "angle_from_the_leaving_atom": 178}]}, {"point": "saddle 2", "what": "Between the two ends of its descents, Si2–Ge5 breaks.", "unstable_mode_per_cm": "53i", "that_mode_mostly_changes": ["Si2–Ge5"], "free_energy_at_25_C_kJ_per_mol": {"ωB97M-V": 79.7, "PBE0-D3(BJ)": 74.7, "r²SCAN-D4": 71.7, "LC-ωPBE-D3(BJ)": 94.4, "ωB97M-V in C-PCM": 76.4}, "energy_without_thermal_terms_by_ωB97M-V_kJ_per_mol": 9.1, "centre": "Si2", "centre's_charge": 1.46, "centre's_neighbours": [{"atoms": "Si2–Ge5", "group": "GeH₃, which leaves", "length_ang": 3.226, "bond_order": 0.23, "charge": -0.35}, {"atoms": "Si2–O1", "group": "OH", "length_ang": 1.671, "bond_order": 0.7, "charge": -0.85, "hydrogen_bonds_accepted": 1, "angle_from_the_leaving_atom": 81}, {"atoms": "Si2–O3", "group": "OH", "length_ang": 1.664, "bond_order": 0.72, "charge": -0.86, "hydrogen_bonds_accepted": 1, "angle_from_the_leaving_atom": 81}, {"atoms": "Si2–Ge4", "group": "GeH₃", "length_ang": 2.37, "bond_order": 0.92, "charge": 0.19, "angle_from_the_leaving_atom": 80}, {"atoms": "Si2–O10", "group": "O(P)", "length_ang": 1.697, "bond_order": 0.6, "charge": -0.96, "hydrogen_bonds_accepted": 0, "angle_from_the_leaving_atom": 178}]}, {"point": "intermediate 2", "what": "an intermediate with the bond broken and a new group on the centre", "molecules": "GeSiH₇PO₆ + GeH₃⁻ + H₃O⁺ + 2 H₂O", "free_energy_at_25_C_kJ_per_mol": {"ωB97M-V": 60.4, "PBE0-D3(BJ)": 54.9, "r²SCAN-D4": 49.5, "LC-ωPBE-D3(BJ)": 74.8, "ωB97M-V in C-PCM": 69.0}, "energy_without_thermal_terms_by_ωB97M-V_kJ_per_mol": -2.4, "centre": "Si2", "centre's_charge": 1.54, "centre's_neighbours": [{"atoms": "Si2–Ge5", "group": "GeH₃, which leaves", "length_ang": 4.256, "bond_order": 0, "charge": -0.27}, {"atoms": "Si2–O1", "group": "OH", "length_ang": 1.658, "bond_order": 0.71, "charge": -0.86, "hydrogen_bonds_accepted": 1, "angle_from_the_leaving_atom": 77}, {"atoms": "Si2–O3", "group": "OH", "length_ang": 1.63, "bond_order": 0.81, "charge": -0.89, "hydrogen_bonds_accepted": 0, "angle_from_the_leaving_atom": 61}, {"atoms": "Si2–Ge4", "group": "GeH₃", "length_ang": 2.375, "bond_order": 0.92, "charge": 0.19, "angle_from_the_leaving_atom": 169}, {"atoms": "Si2–O10", "group": "O(P)", "length_ang": 1.66, "bond_order": 0.66, "charge": -0.97, "hydrogen_bonds_accepted": 0, "angle_from_the_leaving_atom": 69}]}, {"point": "saddle 3", "what": "Between the two ends of its descents, H27 moves from O12 to Ge5.", "unstable_mode_per_cm": "854i", "that_mode_mostly_changes": ["O12–H27", "Ge5–H27"], "free_energy_at_25_C_kJ_per_mol": {"ωB97M-V": 54.2, "PBE0-D3(BJ)": 48.3, "r²SCAN-D4": 40.5, "LC-ωPBE-D3(BJ)": 64.6, "ωB97M-V in C-PCM": 60.4}, "energy_without_thermal_terms_by_ωB97M-V_kJ_per_mol": 0.5, "note": "By ωB97M-V, with the thermal terms, it lies under a neighbouring minimum, and so is no barrier from that side.", "centre": "Si2", "centre's_charge": 1.55, "centre's_neighbours": [{"atoms": "Si2–Ge5", "group": "GeH₃, which leaves", "length_ang": 4.243, "bond_order": 0, "charge": -0.13}, {"atoms": "Si2–O1", "group": "OH", "length_ang": 1.654, "bond_order": 0.72, "charge": -0.87, "hydrogen_bonds_accepted": 1, "angle_from_the_leaving_atom": 77}, {"atoms": "Si2–O3", "group": "OH", "length_ang": 1.632, "bond_order": 0.81, "charge": -0.89, "hydrogen_bonds_accepted": 0, "angle_from_the_leaving_atom": 62}, {"atoms": "Si2–Ge4", "group": "GeH₃", "length_ang": 2.375, "bond_order": 0.92, "charge": 0.19, "angle_from_the_leaving_atom": 169}, {"atoms": "Si2–O10", "group": "O(P)", "length_ang": 1.661, "bond_order": 0.66, "charge": -0.97, "hydrogen_bonds_accepted": 0, "angle_from_the_leaving_atom": 68}], "other_changing_bonds": [{"atoms": "Ge5–H27", "length_ang": 1.912, "bond_order": 0.48}, {"atoms": "O12–H27", "length_ang": 1.188, "bond_order": 0.44}]}, {"point": "the products' complex", "molecules": "GeSiH₇PO₆ + GeH₄ + 3 H₂O", "free_energy_at_25_C_kJ_per_mol": {"ωB97M-V": -81.1, "PBE0-D3(BJ)": -69.4, "r²SCAN-D4": -79.3, "LC-ωPBE-D3(BJ)": -76.6, "ωB97M-V in C-PCM": -79.3}, "energy_without_thermal_terms_by_ωB97M-V_kJ_per_mol": -141.7, "centre": "Si2", "centre's_charge": 1.55, "centre's_neighbours": [{"atoms": "Si2–Ge5", "group": "GeH₄, which leaves", "length_ang": 4.413, "bond_order": 0, "charge": 0.38}, {"atoms": "Si2–O1", "group": "OH", "length_ang": 1.627, "bond_order": 0.8, "charge": -0.93, "hydrogen_bonds_accepted": 0}, {"atoms": "Si2–O3", "group": "OH", "length_ang": 1.654, "bond_order": 0.74, "charge": -0.88, "hydrogen_bonds_accepted": 1}, {"atoms": "Si2–Ge4", "group": "GeH₃", "length_ang": 2.378, "bond_order": 0.91, "charge": 0.16}, {"atoms": "Si2–O10", "group": "O(P)", "length_ang": 1.671, "bond_order": 0.65, "charge": -0.97, "hydrogen_bonds_accepted": 0}], "imaginary_modes_counted_as_real_per_cm": ["6i"]}], "barrier": {"at_25_C_kJ_per_mol": {"ωB97M-V": 79.7, "PBE0-D3(BJ)": 74.7, "r²SCAN-D4": 71.7, "LC-ωPBE-D3(BJ)": 94.4, "ωB97M-V in C-PCM": 76.4}, "range_over_the_methods_kJ_per_mol": 22.7, "that_range_as_percent_of_ωB97M-V's_barrier": 28, "by_ωB97M-V_it_runs": "from the separate reactants to saddle 2", "its_parts_by_ωB97M-V_kJ_per_mol": {"energy_in_a_vacuum": -57.5, "the_continuum": 66.6, "zero_point_energy": 8.6, "thermal_enthalpy": -5.1, "minus_T_times_entropy": 67.1}, "the_same_rise_by_the_structures'_B3LYP-D4_kJ_per_mol": 77.8}, "rates": [{"celsius": 25, "barrier_by_ωB97M-V_kJ_per_mol": 79.7, "log10_of_the_rate_per_second_with_1_mol_per_L_of_etchant": {"ωB97M-V": -1.2, "PBE0-D3(BJ)": -0.3, "r²SCAN-D4": 0.2, "LC-ωPBE-D3(BJ)": -3.7, "ωB97M-V in C-PCM": -0.6}, "log10_of_the_dilute_rate_constant_from_the_separate_reactants_by_ωB97M-V_L_per_mol_s": -1.2}, {"celsius": 80, "barrier_by_ωB97M-V_kJ_per_mol": 92.2, "log10_of_the_rate_per_second_with_1_mol_per_L_of_etchant": {"ωB97M-V": -0.8, "PBE0-D3(BJ)": 0.0, "r²SCAN-D4": 0.4, "LC-ωPBE-D3(BJ)": -3.0, "ωB97M-V in C-PCM": -0.3}}, {"celsius": 160, "barrier_by_ωB97M-V_kJ_per_mol": 110.5, "log10_of_the_rate_per_second_with_1_mol_per_L_of_etchant": {"ωB97M-V": -0.4, "PBE0-D3(BJ)": 0.2, "r²SCAN-D4": 0.6, "LC-ωPBE-D3(BJ)": -2.2, "ωB97M-V in C-PCM": 0.0}}], "net_reaction": {"about": "That bond's reaction with the neutral reagent, between separate molecules in the continuum with no explicit water, each at 1 mol/L but for water, which is pure. Against eight measured equilibria, ωB97M-V's net reactions are 28 kJ/mol (109%) too favourable for the four in which HF replaces a borate's OH, and 6 (47%) off on average for the rest.", "smiles": "O=P(O)(O)O + O[Si](O)([GeH3])[GeH3] >> O=P(O)(O)O[Si](O)(O)[GeH3] + [GeH4]", "free_energy_at_25_C_kJ_per_mol": {"ωB97M-V": -107.0, "PBE0-D3(BJ)": -91.0, "r²SCAN-D4": -101.9, "LC-ωPBE-D3(BJ)": -100.4, "CCSD(T)": -104.2, "ωB97M-V in C-PCM": -111.5}, "energy_without_thermal_terms_by_ωB97M-V_kJ_per_mol": -109.2}, "other_saddles_or_held_points": {"about": "These are the structures' own B3LYP-D4 energies, with no thermal terms, above the reactants' complex. None is on the paths above.", "list": [{"between": ["the reactants' complex", "an adduct"], "is_a_saddle": true, "energy_kJ_per_mol": 62.3, "changing_bonds_ang": ["Si–O 2.16", "O–H 1.36", "O–H 1.10"]}, {"between": ["intermediate 2", "an adduct"], "is_a_saddle": true, "energy_kJ_per_mol": 99.0, "changing_bonds_ang": ["O–H 1.35", "Si–Ge 2.98", "O–H 1.10"]}, {"between": ["the reactants' complex", "intermediate 2"], "is_a_saddle": true, "energy_kJ_per_mol": 101.6, "changing_bonds_ang": ["Si–Ge 3.30", "O–H 1.37", "O–H 1.09"]}]}, "starts_in_the_search": 9772, "series": ["Si–GeH₃, with OH or GeH₃ on the centre, in which what changes is the number of GeH₃ groups on the centre", "Si(GeH₃)–GeH₃, with H or OH on the centre, in which what changes is the number of OH groups on the centre", "Si(GeH₃)–GeH₃, with OH or F on the centre, in which what changes is the number of F groups on the centre", "M(OH)₂ with two M′H₃ groups, one of which leaves, in which what changes is the elements M and M′", "Si(GeH₃)(OH)₂–GeH₃ with each etchant"], "structures_ang": {"the separate cluster": ["O -1.335 -1.035 1.150", "Si -0.541 0.064 0.185", "O -1.574 1.255 -0.349", "Ge 1.015 1.164 1.622", "Ge 0.428 -1.064 -1.697", "H -1.884 -1.717 0.731", "H -2.167 1.060 -1.092", "H 0.290 1.842 2.804", "H 2.030 0.153 2.190", "H 1.793 2.245 0.845", "H 1.190 -0.071 -2.600", "H 1.421 -2.152 -1.238", "H -0.665 -1.744 -2.552"], "the reactants' complex": ["O 1.550 -0.795 -0.084", "Si 0.584 -1.081 1.244", "O -0.472 0.202 1.433", "Ge 2.072 -1.210 3.112", "Ge -0.825 -2.979 0.877", "O 0.100 2.269 -1.913", "P -0.839 1.011 -1.983", "O -1.780 1.017 -0.713", "O -1.780 1.390 -3.166", "O -0.098 -0.275 -2.126", "O 0.756 2.486 2.010", "O -3.620 -0.309 -3.798", "O 2.150 1.914 -0.315", "H 1.037 -0.700 -0.933", "H -0.063 1.068 1.732", "H 1.280 -1.399 4.421", "H 2.905 0.084 3.230", "H 3.043 -2.399 2.960", "H 0.014 -4.223 0.524", "H -1.650 -3.299 2.141", "H -1.806 -2.710 -0.284", "H 0.917 2.163 -1.326", "H -1.342 0.686 0.131", "H -4.277 -0.396 -3.089", "H 1.309 2.426 2.805", "H 1.384 2.438 1.254", "H -2.500 0.708 -3.401", "H -3.254 -1.203 -3.907", "H 3.032 2.183 -0.616", "H 2.172 0.933 -0.219"], "saddle 1": ["O 0.052 -0.245 -1.806", "Si -0.486 -1.161 -0.504", "O -1.405 -0.286 0.628", "Ge -2.291 -2.413 -1.586", "Ge 0.906 -2.932 0.296", "O 0.112 0.381 2.706", "P 1.422 0.575 1.816", "O 2.551 -0.245 2.598", "O 1.889 2.005 1.848", "O 1.155 -0.014 0.453", "O -1.635 2.506 0.245", "O 0.791 3.342 -0.004", "O 1.565 2.006 -2.039", "H -0.466 -0.346 -2.619", "H -2.337 -0.550 0.698", "H -1.749 -3.383 -2.669", "H -3.063 -3.307 -0.580", "H -3.373 -1.554 -2.299", "H 0.321 -4.327 -0.036", "H 1.070 -2.856 1.831", "H 2.315 -2.858 -0.332", "H -0.645 0.119 2.118", "H 2.382 -1.203 2.640", "H 1.113 2.866 -0.860", "H -1.563 1.537 0.399", "H -2.077 2.858 1.034", "H 1.278 2.858 0.774", "H -0.191 3.073 0.100", "H 1.042 1.168 -1.957", "H 1.316 2.386 -2.895"], "intermediate 1": ["O 1.667 0.111 -0.341", "Si 0.712 -0.366 0.974", "O 0.386 0.788 2.172", "Ge -0.615 -2.365 0.784", "Ge 2.592 -1.456 2.232", "O -2.291 2.457 -0.042", "P -1.507 1.390 -0.834", "O -2.577 0.647 -1.693", "O -0.544 2.174 -1.793", "O -0.763 0.419 0.041", "O -1.434 -1.111 -3.189", "O 0.918 0.318 -2.913", "O -1.538 2.649 2.335", "H 2.615 -0.054 -0.232", "H 0.979 0.768 2.937", "H -0.006 -3.589 1.514", "H -0.779 -2.778 -0.701", "H -2.045 -2.173 1.347", "H 3.838 -0.596 2.618", "H 2.136 -2.075 3.589", "H 3.203 -2.668 1.464", "H -1.993 2.590 0.962", "H -2.184 -0.082 -2.304", "H 0.054 1.571 -2.342", "H -1.349 -1.935 -2.682", "H -0.525 -0.728 -3.204", "H 1.326 0.129 -2.028", "H 1.644 0.480 -3.533", "H -1.120 3.504 2.525", "H -0.799 1.980 2.337"], "saddle 2": ["O 1.375 -0.583 -0.667", "Si 0.046 -1.080 0.216", "O -0.373 -0.062 1.463", "Ge -0.376 -3.402 0.433", "Ge 2.376 -1.860 2.307", "O -1.074 0.956 -2.891", "P -1.929 0.332 -1.844", "O -2.741 1.343 -0.968", "O -3.025 -0.542 -2.565", "O -1.156 -0.605 -0.884", "O 0.846 3.509 -0.537", "O -1.250 2.428 0.850", "O 1.281 1.589 -2.132", "H 2.218 -0.783 -0.225", "H 0.182 -0.162 2.255", "H -0.649 -3.740 1.910", "H 0.855 -4.196 -0.040", "H -1.601 -3.844 -0.407", "H 3.911 -1.511 2.054", "H 2.289 -1.198 3.755", "H 2.610 -3.350 2.807", "H 0.354 1.401 -2.527", "H -2.207 1.833 -0.252", "H -1.691 2.905 1.571", "H 0.105 3.193 0.038", "H 1.586 3.691 0.064", "H -3.653 -1.005 -1.982", "H -0.910 1.581 1.235", "H 1.153 2.387 -1.475", "H 1.448 0.774 -1.562"], "intermediate 2": ["O 0.926 1.940 -1.065", "Si -0.316 1.482 -0.066", "O -1.669 1.085 -0.884", "Ge -0.838 3.123 1.569", "Ge -0.157 -1.698 -2.890", "O 1.441 -1.982 1.411", "P 0.165 -1.234 1.353", "O -1.020 -1.975 0.622", "O -0.406 -0.927 2.766", "O 0.377 0.129 0.601", "O -2.803 -0.035 2.923", "O 2.431 0.008 -2.110", "O 3.491 -1.176 -0.147", "H 0.836 2.743 -1.603", "H -1.631 0.400 -1.588", "H 0.241 3.110 2.665", "H -2.212 2.839 2.204", "H -0.878 4.512 0.908", "H -0.680 -2.566 -4.112", "H -1.491 -0.816 -2.758", "H -0.613 -2.762 -1.773", "H 2.882 -0.495 -1.309", "H -0.847 -2.259 -0.314", "H -1.363 -0.557 2.816", "H -2.850 0.896 2.648", "H -3.378 -0.509 2.299", "H 1.661 -0.609 -2.459", "H 1.951 0.802 -1.729", "H 2.757 -1.507 0.436", "H 3.990 -1.963 -0.417"], "saddle 3": ["O 0.905 1.967 -1.059", "Si -0.319 1.495 -0.052", "O -1.681 1.093 -0.858", "Ge -0.850 3.120 1.597", "Ge -0.125 -1.676 -2.865", "O 1.450 -1.952 1.464", "P 0.174 -1.207 1.384", "O -1.006 -1.968 0.660", "O -0.410 -0.874 2.785", "O 0.383 0.139 0.602", "O -2.817 -0.015 2.928", "O 2.395 -0.014 -2.181", "O 3.505 -1.253 -0.175", "H 0.807 2.779 -1.582", "H -1.644 0.426 -1.574", "H 0.215 3.091 2.707", "H -2.233 2.836 2.211", "H -0.876 4.516 0.950", "H -0.437 -2.519 -4.158", "H -1.471 -0.833 -2.804", "H -0.530 -2.774 -1.785", "H 2.845 -0.503 -1.410", "H -0.820 -2.269 -0.263", "H -1.372 -0.516 2.826", "H -2.871 0.919 2.663", "H -3.381 -0.488 2.294", "H 1.474 -0.692 -2.503", "H 1.955 0.783 -1.787", "H 2.776 -1.543 0.429", "H 3.959 -2.067 -0.443"], "the products' complex": ["O 0.118 2.388 -1.624", "Si -0.405 0.880 -1.311", "O 0.551 -0.100 -2.240", "Ge -2.727 0.513 -1.662", "Ge -1.883 -2.582 0.994", "O 0.434 2.100 2.238", "P 0.870 0.896 1.496", "O 0.879 -0.379 2.398", "O 2.306 1.103 0.888", "O -0.079 0.533 0.291", "O 2.884 -0.799 -0.831", "O 1.957 -2.404 1.231", "O -0.170 4.102 0.411", "H -0.016 3.085 -0.919", "H 0.185 -0.949 -2.536", "H -3.146 1.126 -3.012", "H -3.529 1.192 -0.536", "H -3.053 -0.991 -1.677", "H -0.870 -2.477 -0.158", "H -1.195 -3.209 2.221", "H -3.058 -3.476 0.558", "H -2.409 -1.185 1.356", "H 1.278 -1.219 1.962", "H 2.629 0.386 0.255", "H 2.188 -0.621 -1.502", "H 3.731 -0.819 -1.303", "H 1.272 -3.003 0.893", "H 2.342 -1.976 0.431", "H -1.084 4.402 0.529", "H -0.001 3.483 1.160"]}, "run_times": ["search by a learned potential (OrbMol-v2) plus a model of solvation (30 atoms): 668 s on 32 vCPUs (AMD EPYC).", "convergence of saddles, with the descents to their ends, by B3LYP-D4 in C-PCM water, in PySCF, 6 runs (30 atoms): 886 to 1,844 s each on 16 vCPUs (AMD EPYC).", "relaxation of the lowest candidates by B3LYP-D4 in C-PCM water, in PySCF, 6 runs (30 atoms): 217 to 910 s each on 16 vCPUs (AMD EPYC, Intel Xeon).", "vibrations by B3LYP-D4 in C-PCM water, in PySCF, 8 runs (30 atoms): 841 to 1,653 s each on 32 vCPUs (AMD EPYC, Intel Xeon).", "def2-TZVPD single points in PySCF, in four functionals in SMD water, and in ωB97M-V also in C-PCM and a vacuum, 10 runs (30 atoms): 709 to 1,238 s each on 8 vCPUs (AMD EPYC, Intel Xeon).", "search by a learned potential (OrbMol-v2) plus a model of solvation, 4 runs (13 to 17 atoms): 92 to 428 s each on 16 vCPUs (AMD EPYC, Intel Xeon).", "relaxation of the lowest candidates by B3LYP-D4 in C-PCM water, in PySCF, 5 runs (5 to 17 atoms): 34 to 276 s each on 4 vCPUs (AMD EPYC, Intel Xeon).", "vibrations by B3LYP-D4 in C-PCM water, in PySCF, 4 runs (13 to 17 atoms): 135 to 300 s each on 16 vCPUs (AMD EPYC).", "def2-TZVPD single points in PySCF, in four functionals in SMD water, and in ωB97M-V also in C-PCM and a vacuum, 6 runs (5 to 17 atoms): 25 to 293 s each on 4 vCPUs (AMD EPYC, Intel Xeon).", "search by a learned potential (OrbMol-v2) plus a model of solvation, 2 runs (5 to 8 atoms): 15 to 161 s each on 4 vCPUs (AMD EPYC).", "vibrations by B3LYP-D4 in C-PCM water, in PySCF, 2 runs (5 to 8 atoms): 17 to 79 s each on 4 vCPUs (AMD EPYC).", "relaxation of the lowest candidates by B3LYP-D4 in C-PCM water, in PySCF (16 atoms): 269 s on 8 vCPUs (AMD EPYC)."]}